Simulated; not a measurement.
{"formula": "Co2B", "space_group": "Fddd", "property": "surface energy and work function", "of": {"face": "(0 0 1)", "terminations": ["Co, with 2 B at 0.58 Å beneath it as cut", "2 Co, with Co at 1.17 Å beneath it as cut"]}, "method": {"name": "r²SCAN on a slab", "program": "dft", "known_error": "In our r²SCAN tests on four faces of Fe and Ni, work functions were 0.25 to 1.0 eV too low, and Fe's mean surface energy matched measurement; other magnets' are untested."}, "notes": ["The slab was started in the crystal's magnetic order, and no other was tried at the face.", "The surface stress is rough: in our test on one face of a metal, it went from 0.8 to 1.9 N/m with the mesh and the thickness.", "The moments are sizes, for each element's outermost atoms, however deep those lie. Each is within a sphere whose radius is about 0.4 of its atom's shortest bond, so a change in that bond at the face changes the value by that alone.", "The cut breaks 61.3 Co–Co (2.34 to 2.67 Å) and 27.2 Co–B (2.12 to 2.13 Å) bonds per nm², for the two new faces together.", "The slab's two sides differ, so its energy and stress are their means, and any pair of numbers is in the order of the terminations.", "The slab is bare and stoichiometric. A learned potential (PET-OMat) chose its cut and starting positions, from which r²SCAN relaxed it, with its middle held. A reconstruction may have been missed, and no other thickness was tried.", "The remaining notes are on the crystal's structure and ground state.", "r²SCAN puts the magnetic metals Cr, Fe and Co too low in energy beside many of their compounds, so one that has been made can seem unstable, most of all where that element is among its competing phases.", "r²SCAN can give a metal moments that are too large, or that the real one lacks, and can choose the wrong order."], "structure": {"origin_choice": 2, "cell": {"a": 4.073, "b": 7.212, "c": 14.053}, "sites": [["Co", "16f", 0.125, 0.2925, 0.125], ["Co", "16g", 0.125, 0.125, 0.5416], ["B", "16g", 0.125, 0.125, 0.0006]], "relaxed_in": "r²SCAN", "starting_structure": "a calculated one from the Alexandria database", "slab": {"atoms": 24, "thickness_A": 14.1, "surface_cell": {"a": 4.07, "b": 4.14, "gamma": 60.5}}}, "values": {"mean_surface_energy_J_per_m2": 2.98, "work_function_eV": [4.36, 4.69], "mean_tensile_surface_stress_averaged_over_directions_N_per_m": 2.3, "outer_atoms_move_out_from_slab_middle_A": [{"Co": -0.09}, {"Co": -0.11}], "moment_within_spheres_of_topmost_atoms_μB": [{"Co": 1.48}, {"Co": 1.71}], "their_moment_within_spheres_in_the_crystal_μB": [{"Co": 1.47}, {"Co": 1.46}]}, "ground_state": {"method": "r²SCAN", "program": "dft", "energy_above_hull_meV_per_atom": 8, "magnetic_order": "ferromagnetic"}, "run_times": {"this_property": ["The learned potential PET-OMat, first guess at the structure, which DFT may not use (12 atoms): 6 s on 4 vCPUs (AMD EPYC).", "The learned potential PET-OMat, screening and relaxations of candidate slabs, 4 runs (at most 96 atoms): from 58 s (1 face) to 4.0 min (13 faces) on 16 vCPUs (AMD EPYC), summing to 7.2 min.", "r²SCAN relaxation in a fixed cell, 3 runs (spin-polarised, cell with vacuum, 5 steps): from 77 s (36 atoms, 45 k-points) to 87 s (24 atoms, 81 k-points) on 16 vCPUs (AMD EPYC), summing to 4.0 min.", "r²SCAN single point, 6 runs (spin-polarised): from 42 s (12 atoms, 1,960 k-points) to 2.5 min (36 atoms, 112 k-points, cell with vacuum) on 16 vCPUs (AMD EPYC), summing to 10 min.", "Together these used 5.7 vCPU-hours.", "These runs were for 3 cuts of its faces together."]}}